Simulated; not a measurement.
{"formula": "LaScGe2", "space_group": "Pnma", "property": "Bader charges", "method": {"name": "r²SCAN, with Bader's analysis of the density", "program": "our DFT code", "known_error": "In our tests on over 100 crystals, our DFT code's and VASP's mean charges of an element differed by 0.01 e in the median, and by about 0.3 e at most, in perchlorates, where our DFT code's match a calculation with all the electrons."}, "notes": ["Sites are numbered by element in the order of the structure's list, and are given only where an element's atoms differ by 0.05 e or more.", "A Bader charge is not an oxidation state: in a salt it's usually smaller, and in an alloy it also counts how the atoms share the space.", "Our own script averages the atoms' charges, and gives any maximum of the density on a bond between two like atoms of a non-metal or metalloid to those atoms.", "Electrons between the atoms, as in an electride, count as an atom's unless the density has a maximum there."], "structure": {"cell": {"a": 8.335, "b": 3.999, "c": 11.244}, "sites": [["La", "4c", 0.1294, 0.25, 0.1348], ["Sc", "4c", 0.4926, 0.25, 0.8917], ["Ge", "4c", 0.1669, 0.25, 0.8113], ["Ge", "4c", 0.2357, 0.25, 0.443]], "relaxed_in": "r²SCAN", "starting_structure": "a calculated one from the Alexandria database"}, "values": {"mean_charges_e": {"La": 1.4, "Sc": 1.31, "Ge": -1.36}, "charges_of_unlike_sites_e": {"Ge1": -1.25, "Ge2": -1.47}, "mean_basin_volumes_Å3": {"La": 24.0, "Sc": 13.8, "Ge": 27.9}}, "ground_state": {"method": "r²SCAN", "program": "our DFT code", "energy_above_hull_meV_per_atom": 78, "magnetic_order": "none"}, "run_times": {"this_property": ["Our DFT code, r²SCAN single point with Bader charges (16 atoms, 264 k-points): 33 s on 16 vCPUs (Intel Xeon)."]}}